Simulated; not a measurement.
{"formula": "Cs2Sb2Se5", "space_group": "P-1", "property": "orbital make-up of the electronic states", "method": {"name": "r²SCAN+rVV10, with Löwdin's projections of the states", "program": "our DFT code", "known_error": "In our tests on 61 crystals, our DFT code and VASP agreed within 0.05 eV on a centre and 1 point on a share nine times in ten, but another choice of orbitals often changes a share by 10 to 60% of itself, and typically moves a centre by 0.1 eV, or by 0.3 for an early metal's d and 0.7 for a metal's p."}, "notes": ["Our DFT code projects the states on free atoms' orbitals, made orthogonal by Löwdin's method, and our own script averages over energy, so counts and shares are approximate.", "A shell's centre is the mean energy of the middle 80% of its filled states, over all its element's atoms, and its marks are the means around their 10% and 90% points. Its count includes its share of the bonds, so a formally empty shell has one too.", "Energies are from the valence-band top, and states are counted down to −17 eV. A shell may have gaps between its marks, so its centre is a mean and needn't be a level. Weight in a distant band can pull a mark far out, and the centre too.", "The shares of the highest filled and the lowest empty state are means over any states that are degenerate with them. Those within 0.3 eV can differ, since a flatter band nearby can outweigh that state.", "The rest of the states lies in shells that aren't named, such as most elements' outer s, or in no orbital, as between the atoms. Most metals' empty p shells aren't projected on, so their neighbours' counts and shares take in part of that weight.", "The empty d shell of Cs isn't projected on, so the other atoms' shares take in part of that weight.", "These states are calculated without spin–orbit coupling, which would split Cs 5p, Sb 5p and Se 4p.", "The remaining notes are on the crystal's structure and ground state.", "Without spin–orbit coupling, a narrow gap in r²SCAN+rVV10 of a compound of Sb, Te, Hg or Tl can be too wide as well as too narrow."], "values": {"filled_shells": {"Cs 5p": {"electrons_per_atom": 6.0, "centre_eV": -8.35, "lower_mark_eV": -8.6, "upper_mark_eV": -8.1}, "Sb 5s": {"electrons_per_atom": 1.8, "centre_eV": -8.69, "lower_mark_eV": -13.2, "upper_mark_eV": -2.5}, "Sb 5p": {"electrons_per_atom": 2.6, "centre_eV": null, "lower_mark_eV": null, "upper_mark_eV": -1.4}, "Se 4p": {"electrons_per_atom": 4.6, "centre_eV": -2.16, "lower_mark_eV": -5.5, "upper_mark_eV": -0.5}}, "shares_within_0.3_eV_of_the_valence_band_top_percent": {"Se 4p": 79, "Sb 5s": 9, "Sb 5p": 8, "the rest": 4}, "shares_within_0.3_eV_of_the_conduction_band_bottom_percent": {"Sb 5p": 57, "Se 4p": 26, "Sb 5s": 1, "the rest": 16}, "shares_of_the_highest_filled_state_percent": {"Se 4p": 81, "Sb 5s": 9, "Sb 5p": 7, "the rest": 2}, "shares_of_the_lowest_empty_state_percent": {"Sb 5p": 60, "Se 4p": 22, "Sb 5s": 1, "the rest": 17}}, "structure": {"cell": {"a": 6.247, "b": 7.302, "c": 7.735, "alpha": 72.4, "beta": 71.15, "gamma": 85.97}, "sites": [["Cs", "2i", 0.4137, 0.1858, 0.1718], ["Sb", "2i", 0.1159, 0.3022, 0.6744], ["Se", "1a", 0, 0, 0], ["Se", "2i", 0.1002, 0.5743, 0.8329], ["Se", "2i", 0.2807, 0.6609, 0.3614]], "relaxed_in": "r²SCAN+rVV10", "starting_structure": "a calculated one from the Alexandria database"}, "ground_state": {"method": "r²SCAN+rVV10", "program": "our DFT code", "energy_above_hull_meV_per_atom": 74, "magnetic_order": "none"}, "notes_on_the_results": {"notes": ["Part of Sb 5p lies far down, among the s bands, which pull its lower mark down to −10.7 eV, and can pull its centre too, which comes out at −3.79 eV, so neither is given as a value.", "The highest energy at which Cs 5p holds most of the states is −8.01 eV, with no empty range between that and the next filled states."]}, "run_times": {"this_property": ["Our DFT code, r²SCAN+rVV10 single point with density of states (9 atoms, 80 k-points, 640-point k-mesh for the density of states): 39 s on 16 vCPUs (Intel Xeon)."]}}